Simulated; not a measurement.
{"formula": "Cs4MgCdPb2", "space_group": "C2/m", "property": "relaxed structure and formation energy", "method": {"name": "r²SCAN", "program": "our DFT code", "known_error": "On alloys and other crystals with few anions or none in our tests, it missed measured formation enthalpies by 0.05 eV per atom and volumes by 1.5% on average. Its competing phases and elements may have used any of our builds. Put on one zero, their energies agreed within 0.13 meV per atom in nine of ten, but about one magnetic run in fifty ended in another state."}, "notes": ["A learned potential took the relaxation's first steps, and DFT finished it. No distortion of lower symmetry was looked for, except any that an order of spins or orbitals brings, so the crystal may be unstable against one.", "The values with spin–orbit coupling rest on a further run, with no atom moved. All the others leave it out. In our tests on six compounds, our DFT code and VASP differed by 0.01 eV per atom on average in the coupling's effect on the formation energy.", "The hull is built from a list of measured and predicted phases of these elements, in the same method. Most of those were relaxed by a learned potential and then loosely by DFT, which in a few left the potential's cell as it was.", "Without spin–orbit coupling, which lowers free atoms of Tl, Pb, Bi and Po, the cohesive energy is too high.", "Our list of phases has no other structure of this formula, so none was compared.", "Without spin–orbit coupling, the gap in r²SCAN of a compound of Pb, Bi or Po can be far wider than the real one, as it is in PbTe and Bi₂Te₃.", "With spin–orbit coupling a gap in r²SCAN is usually too narrow, so it needn't be nearer the real one than the gap without."], "caution": "Some of these results are doubtful; see the notes after them.", "structure": {"cell": {"a": 9.059, "b": 12.222, "c": 6.99, "beta": 90.12}, "sites": [["Cs", "8j", 0.1427, 0.3317, 0.2533], ["Mg", "2a", 0, 0, 0], ["Cd", "2c", 0, 0, 0.5], ["Pb", "4i", 0.2471, 0, 0.2482]], "relaxed_in": "r²SCAN", "before_relaxation": {"source": "a calculated one from the Open Quantum Materials Database", "space_group": "C2/m", "cell": {"a": 9.128, "b": 12.218, "c": 7.037, "beta": 90.15}, "sites": [["Cs", "8j", 0.1432, 0.3299, 0.2513], ["Mg", "2a", 0, 0, 0], ["Cd", "2c", 0, 0, 0.5], ["Pb", "4i", 0.25, 0, 0.2484]]}}, "values": {"formation_energy_eV_per_atom": -0.266, "energy_above_hull_meV_per_atom": 0, "cohesive_energy_eV_per_atom": 1.66, "band_gap_eV": 0.46, "gap_is_direct": true, "least_direct_gap_eV": 0.46, "density_g_per_cm3": 4.65, "volume_Å3_per_atom": 48.37, "magnetic_order": "none", "formation_energy_with_spin_orbit_eV_per_atom": -0.283, "band_gap_with_spin_orbit_eV": 0.33, "least_direct_gap_with_spin_orbit_eV": 0.53, "dimensions_of_bonding": 3, "is_polar": false, "nearest_neighbours_Å": {"Mg–Pb": 2.83, "Cd–Pb": 2.85, "Cs–Cs": 4.11}, "neighbours": {"Cs": "7 Cs at 4.11 to 4.95 Å, 4 Pb at 4.13 to 4.19 Å, 2 Cd at 4.20 and 4.59 Å and 2 Mg at 4.23 and 4.61 Å", "Mg": "2 Pb at 2.83 Å (180° apart), 2 Cd at 3.50 Å and 8 Cs (4 at 4.23 and 4 at 4.61 Å)", "Cd": "2 Pb at 2.85 Å (180° apart), 2 Mg at 3.50 Å and 8 Cs (4 at 4.20 and 4 at 4.59 Å)", "Pb": "1 Mg at 2.83 Å, 1 Cd at 2.85 Å and 8 Cs at 4.13 to 4.19 Å"}, "lowest_mixture_of_other_formulas": [{"formula": "Cs2CdPb", "space_group": "Cmcm", "share_of_atoms": 0.5, "formation_energy_eV_per_atom": -0.286, "structure_is_by_analogy": true}, {"formula": "Cs2MgPb", "space_group": "Cmcm", "share_of_atoms": 0.5, "formation_energy_eV_per_atom": -0.246, "structure_is_from": "OQMD"}], "energy_above_that_mixture_meV_per_atom": 0}, "notes_on_the_results": {"notes": ["With a gap as narrow as this crystal's, r²SCAN can put the wrong valley lowest, as it does in Ge.", "The formation energy is relative to bcc Cs, hcp Mg, hcp Cd and fcc Pb.", "No moments survive from a start with parallel spins.", "The band gap is direct, at Γ.", "Spin–orbit coupling changes the gap by at most a third, and on average narrows the direct gaps by under a third of the least one, so the bands are taken not to be inverted by it."]}, "run_times": {"relaxation_and_ground_state": ["The learned potential PET-MAD, first guess at the structure, which DFT may not use (8 atoms): 15 s on 4 vCPUs (AMD EPYC).", "Our DFT code, r²SCAN single point, 3 runs (8 atoms): from 11 s (36 k-points) to 32 s (128 k-points) on 4 vCPUs (Intel Xeon), summing to 68 s.", "Our DFT code, r²SCAN relaxation, 2 runs (8 atoms): 12 s (48 k-points, 6 steps) and 12 s (96 k-points, 2 steps) on 16 vCPUs (Intel Xeon).", "Our DFT code, r²SCAN single point with band energies (8 atoms, 64 k-points, bands at 89 k-points): 12 s on 16 vCPUs (Intel Xeon).", "Our DFT code, r²SCAN single point with band energies (8 atoms, 64 k-points, bands at 5 k-points): 10 s on 4 vCPUs (Intel Xeon).", "Our DFT code, r²SCAN+SOC single point with band energies, 2 runs (8 atoms, 36 k-points): 13 s (bands at 11 k-points) and 20 s (with a search for the band edges over many further k-points) on 16 vCPUs (Intel Xeon).", "Together these used 25 vCPU-minutes."]}}